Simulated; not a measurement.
{"series": "Wet etching by water, with 4 further water molecules: Si(SiH₃)–SiH₃, with OH or F on the centre", "what_changes": "the number of F groups on the centre", "about": "These values are gathered from the members' own records, and the series may have further members that aren't given here. A pair of members is compared in the methods that have both. The methods disagree on it if two put it in opposite orders, each by more than any stated margin, and it's otherwise too close to tell if one is within that margin. Signs are counted likewise. A percentage is null where the mean size is within the margin. Agreement between methods doesn't show that they're right.", "quantities": [{"quantity": "the free-energy barrier at 25 °C, in kJ/mol, as the largest rise from the separate reactants, their complex or an intermediate", "methods_and_checks": ["Each cluster is a free molecule, whose name gives the bond that breaks after a dash, or as atoms 1 and 2 of its SMILES, and one step's rate isn't a film's etch rate. The functionals' values are def2-TZVPD single points by PySCF 2.15.1, in SMD water unless another continuum is named, on B3LYP-D4's structures, which a learned potential proposed, and with B3LYP-D4's vibrations. Any CCSD(T) is Psi4 1.11's DLPNO, with MP2's correction to the basis limit and ωB97M-V's solvation. The separate reactants are the cluster alone, and the etchant with its waters, each at 1 mol/L but for water, which is pure. Every method's barrier is along the path whose top is the lowest found by ωB97M-V, though it may start from a minimum beside that path, and every method's highest free energy is on that same path, which needn't be the lowest by the other methods. These calculations missed their check against measurements. ωB97M-V's barriers are 13 kJ/mol (17%) off on average for molecules in water, and order 49 of 53 clearly different pairs rightly, but its differences are about as far off as the measured ones are large. Against films' etch rates it's 27 kJ/mol (30%) off for Si, Ge and their compounds, and 44 (54%) too low for metals' oxides. It orders only 24 of 35 clear pairs of films rightly, and wrongly makes nitride faster than silica in dilute HF, and Ge slower than Si in H₂O₂."], "members": [{"member": "Si(SiH₃)(OH)₂–SiH₃", "note": "Direct.", "ωB97M-V": 88.2, "PBE0-D3(BJ)": 84.2, "r²SCAN-D4": 78.9, "LC-ωPBE-D3(BJ)": 102.1, "ωB97M-V in C-PCM": 95.1}, {"member": "Si(SiH₃)F₂–SiH₃", "note": "Associative.", "ωB97M-V": 74.0, "PBE0-D3(BJ)": 73.5, "r²SCAN-D4": 68.7, "LC-ωPBE-D3(BJ)": 89.7, "CCSD(T)": 89.4, "ωB97M-V in C-PCM": 87.4}], "agreement": {"margin": 4.0, "all methods": {"on_each_member's_sign": {"agree": 2, "disagree": 0}, "on_each_pair's_order": {"agree": 1, "disagree": 0}}, "PBE0-D3(BJ) against ωB97M-V": {"on_each_member's_sign": {"agree": 2, "disagree": 0}, "on_each_pair's_order": {"agree": 1, "disagree": 0}, "mean_difference": -2.25, "mean_absolute_difference_as_percent_of_the_mean_size": 2.8, "mean_absolute_difference_in_changes_between_members_as_percent_of_their_mean_size": 24.6}, "r²SCAN-D4 against ωB97M-V": {"on_each_member's_sign": {"agree": 2, "disagree": 0}, "on_each_pair's_order": {"agree": 1, "disagree": 0}, "mean_difference": -7.3, "mean_absolute_difference_as_percent_of_the_mean_size": 9.0, "mean_absolute_difference_in_changes_between_members_as_percent_of_their_mean_size": 28.2}, "LC-ωPBE-D3(BJ) against ωB97M-V": {"on_each_member's_sign": {"agree": 2, "disagree": 0}, "on_each_pair's_order": {"agree": 1, "disagree": 0}, "mean_difference": 14.8, "mean_absolute_difference_as_percent_of_the_mean_size": 18.2, "mean_absolute_difference_in_changes_between_members_as_percent_of_their_mean_size": 12.7}, "ωB97M-V in C-PCM against ωB97M-V": {"on_each_member's_sign": {"agree": 2, "disagree": 0}, "on_each_pair's_order": {"agree": 1, "disagree": 0}, "mean_difference": 10.1, "mean_absolute_difference_as_percent_of_the_mean_size": 12.5, "mean_absolute_difference_in_changes_between_members_as_percent_of_their_mean_size": 45.8}}}, {"quantity": "the path's highest free energy above the separate reactants at 25 °C, in kJ/mol", "methods_and_checks": ["Each cluster is a free molecule, whose name gives the bond that breaks after a dash, or as atoms 1 and 2 of its SMILES, and one step's rate isn't a film's etch rate. The functionals' values are def2-TZVPD single points by PySCF 2.15.1, in SMD water unless another continuum is named, on B3LYP-D4's structures, which a learned potential proposed, and with B3LYP-D4's vibrations. Any CCSD(T) is Psi4 1.11's DLPNO, with MP2's correction to the basis limit and ωB97M-V's solvation. The separate reactants are the cluster alone, and the etchant with its waters, each at 1 mol/L but for water, which is pure. Every method's barrier is along the path whose top is the lowest found by ωB97M-V, though it may start from a minimum beside that path, and every method's highest free energy is on that same path, which needn't be the lowest by the other methods. These calculations missed their check against measurements. ωB97M-V's barriers are 13 kJ/mol (17%) off on average for molecules in water, and order 49 of 53 clearly different pairs rightly, but its differences are about as far off as the measured ones are large. Against films' etch rates it's 27 kJ/mol (30%) off for Si, Ge and their compounds, and 44 (54%) too low for metals' oxides. It orders only 24 of 35 clear pairs of films rightly, and wrongly makes nitride faster than silica in dilute HF, and Ge slower than Si in H₂O₂."], "members": [{"member": "Si(SiH₃)(OH)₂–SiH₃", "ωB97M-V": 88.2, "PBE0-D3(BJ)": 84.2, "r²SCAN-D4": 78.9, "LC-ωPBE-D3(BJ)": 102.1, "ωB97M-V in C-PCM": 95.1}, {"member": "Si(SiH₃)F₂–SiH₃", "ωB97M-V": 74.0, "PBE0-D3(BJ)": 73.5, "r²SCAN-D4": 68.7, "LC-ωPBE-D3(BJ)": 89.7, "CCSD(T)": 89.4, "ωB97M-V in C-PCM": 87.4}], "agreement": {"margin": 4.0, "all methods": {"on_each_member's_sign": {"agree": 2, "disagree": 0}, "on_each_pair's_order": {"agree": 1, "disagree": 0}}, "PBE0-D3(BJ) against ωB97M-V": {"on_each_member's_sign": {"agree": 2, "disagree": 0}, "on_each_pair's_order": {"agree": 1, "disagree": 0}, "mean_difference": -2.25, "mean_absolute_difference_as_percent_of_the_mean_size": 2.8, "mean_absolute_difference_in_changes_between_members_as_percent_of_their_mean_size": 24.6}, "r²SCAN-D4 against ωB97M-V": {"on_each_member's_sign": {"agree": 2, "disagree": 0}, "on_each_pair's_order": {"agree": 1, "disagree": 0}, "mean_difference": -7.3, "mean_absolute_difference_as_percent_of_the_mean_size": 9.0, "mean_absolute_difference_in_changes_between_members_as_percent_of_their_mean_size": 28.2}, "LC-ωPBE-D3(BJ) against ωB97M-V": {"on_each_member's_sign": {"agree": 2, "disagree": 0}, "on_each_pair's_order": {"agree": 1, "disagree": 0}, "mean_difference": 14.8, "mean_absolute_difference_as_percent_of_the_mean_size": 18.2, "mean_absolute_difference_in_changes_between_members_as_percent_of_their_mean_size": 12.7}, "ωB97M-V in C-PCM against ωB97M-V": {"on_each_member's_sign": {"agree": 2, "disagree": 0}, "on_each_pair's_order": {"agree": 1, "disagree": 0}, "mean_difference": 10.1, "mean_absolute_difference_as_percent_of_the_mean_size": 12.5, "mean_absolute_difference_in_changes_between_members_as_percent_of_their_mean_size": 45.8}}}, {"quantity": "the free energy of the whole reaction with the neutral reagent, between separate molecules with no explicit water at 25 °C, in kJ/mol", "methods_and_checks": ["Each cluster is a free molecule, whose name gives the bond that breaks after a dash, or as atoms 1 and 2 of its SMILES, and one step's rate isn't a film's etch rate. The functionals' values are def2-TZVPD single points by PySCF 2.15.1, in SMD water unless another continuum is named, on B3LYP-D4's structures, which a learned potential proposed, and with B3LYP-D4's vibrations. Any CCSD(T) is Psi4 1.11's DLPNO, with MP2's correction to the basis limit and ωB97M-V's solvation. The separate reactants are the cluster alone, and the etchant with its waters, each at 1 mol/L but for water, which is pure.", "Against eight measured equilibria, ωB97M-V's net reactions are 28 kJ/mol (109%) too favourable for the four in which HF replaces a borate's OH, and 6 (47%) off on average for the rest."], "members": [{"member": "Si(SiH₃)(OH)₂–SiH₃", "ωB97M-V": -127.6, "PBE0-D3(BJ)": -106.6, "r²SCAN-D4": -122.2, "LC-ωPBE-D3(BJ)": -113.1, "CCSD(T)": -122.5, "ωB97M-V in C-PCM": -131.7}, {"member": "Si(SiH₃)F₂–SiH₃", "ωB97M-V": -133.8, "PBE0-D3(BJ)": -112.8, "r²SCAN-D4": -127.5, "LC-ωPBE-D3(BJ)": -120.1, "CCSD(T)": -129.5, "ωB97M-V in C-PCM": -138.4}], "agreement": {"margin": 4.0, "all methods": {"on_each_member's_sign": {"agree": 2, "disagree": 0}, "on_each_pair's_order": {"agree": 1, "disagree": 0}}, "PBE0-D3(BJ) against ωB97M-V": {"on_each_member's_sign": {"agree": 2, "disagree": 0}, "on_each_pair's_order": {"agree": 1, "disagree": 0}, "mean_difference": 21.0, "mean_absolute_difference_as_percent_of_the_mean_size": 16.1, "mean_absolute_difference_in_changes_between_members_as_percent_of_their_mean_size": 0.0}, "r²SCAN-D4 against ωB97M-V": {"on_each_member's_sign": {"agree": 2, "disagree": 0}, "on_each_pair's_order": {"agree": 1, "disagree": 0}, "mean_difference": 5.85, "mean_absolute_difference_as_percent_of_the_mean_size": 4.5, "mean_absolute_difference_in_changes_between_members_as_percent_of_their_mean_size": 14.5}, "LC-ωPBE-D3(BJ) against ωB97M-V": {"on_each_member's_sign": {"agree": 2, "disagree": 0}, "on_each_pair's_order": {"agree": 1, "disagree": 0}, "mean_difference": 14.1, "mean_absolute_difference_as_percent_of_the_mean_size": 10.8, "mean_absolute_difference_in_changes_between_members_as_percent_of_their_mean_size": 12.9}, "CCSD(T) against ωB97M-V": {"on_each_member's_sign": {"agree": 2, "disagree": 0}, "on_each_pair's_order": {"agree": 1, "disagree": 0}, "mean_difference": 4.7, "mean_absolute_difference_as_percent_of_the_mean_size": 3.6, "mean_absolute_difference_in_changes_between_members_as_percent_of_their_mean_size": 12.9}, "ωB97M-V in C-PCM against ωB97M-V": {"on_each_member's_sign": {"agree": 2, "disagree": 0}, "on_each_pair's_order": {"agree": 1, "disagree": 0}, "mean_difference": -4.35, "mean_absolute_difference_as_percent_of_the_mean_size": 3.3, "mean_absolute_difference_in_changes_between_members_as_percent_of_their_mean_size": 8.1}}}]}